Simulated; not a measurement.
{"formula": "La4Rh2Pd", "space_group": "I-42d", "property": "plasma frequency and Fermi velocity", "method": {"name": "r²SCAN", "program": "The DFT code and BoltzTraP2 26.3.1", "known_error": "In our tests on 28 metals, its plasma frequencies missed the measured ones by 13% in the median and were mostly too high, most of all in the magnets Fe and FeSn, at 1.7 and 2.6 times the measured."}, "notes": ["BoltzTraP2 interpolated the bands from 66 irreducible k-points. The sums over the Fermi surface are at 300 K, without spin–orbit coupling. The plasma frequency is Drude's, unscreened. All electrons are taken to have one mean free path λ, which isn't calculated. Correlations that make electrons heavier are left out."], "values": {"plasma_frequency_eV": 1.47, "rms_fermi_velocity_1e5_m_per_s": 3.79, "resistivity_times_mean_free_path_1e-16_ohm_m2": 94.1, "lowest_plasma_frequency_eV": 1.38, "highest_plasma_frequency_eV": 1.52, "resistivity_times_mean_free_path_along_best_axis_1e-16_ohm_m2": 91.8, "resistivity_times_mean_free_path_along_worst_axis_1e-16_ohm_m2": 99.1}, "structure": {"cell": {"a": 9.144, "c": 8.906}, "sites": [["La", "16e", 0.0553, 0.193, 0.3273], ["Rh", "8d", 0.3686, 0.25, 0.125], ["Pd", "4a", 0, 0, 0]], "relaxed_in": "r²SCAN", "starting_structure": "a calculated one from the Alexandria database"}, "ground_state": {"method": "r²SCAN", "program": "dft", "energy_above_hull_meV_per_atom": 0, "magnetic_order": "none"}, "notes_on_the_results": {"notes": ["The plasma frequency is 1.52 eV in the ab plane and 1.38 along c, with a root mean square of 1.47. On their own k-mesh, these sums have 0.15 states per eV and atom at the Fermi level.", "The resistivity times λ is 91.8 × 10⁻¹⁶ Ω m² in the ab plane and 99.1 along c, with a harmonic mean of 94.1."]}, "run_times": {"this_property": ["r²SCAN single point with band energies, 3 runs (14 atoms, 5×5×5 k-mesh): from 15 s (bands at 27 k-points) to 69 s (bands at 320 k-points) on 16 vCPUs (AMD EPYC), summing to 1.8 min.", "BoltzTraP2, band interpolation and Boltzmann transport, 2 runs (14 atoms): 3 s (8 bands, 27 irreducible k-points) and 3 s (9 bands, 66 irreducible k-points) on 4 vCPUs (Intel Xeon).", "Together these used 29 vCPU-minutes."]}}